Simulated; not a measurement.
{"material": "Zn₀.₄₃₇₅Cd₀.₃₁₂₅Mg₀.₂₅S₀.₁₂₅Te₀.₈₇₅/AlSb on GaSb(110)", "family": "junctions between semiconductors of different families", "design": {"substrate": "GaSb", "face": "110", "first": "Zn0.4375Cd0.3125Mg0.25S0.125Te0.875", "second": "AlSb"}, "junction": "Zn₀.₄₃₇₅Cd₀.₃₁₂₅Mg₀.₂₅S₀.₁₂₅Te₀.₈₇₅/AlSb on GaSb(110)", "substrate": "GaSb", "face": "110", "method": "VASP. Each layer is strained to the substrate's lattice and relaxed in r²SCAN+rVV10. Its band edges are HSE06's, plus the shift that spin–orbit coupling gives the valence edge in r²SCAN. A superlattice of the two, relaxed in r²SCAN, lines them up. An alloy's conduction edge is the centre of its lowest unfolded valley. Its valence edge comes from the centre of its cell's three top levels, split again by the standard three-band formula, with its parents' calculated splitting under this strain and the cell's own strength of spin–orbit coupling.", "check_against_measurements": {"summary": "Against 14 measured junctions between families, the barrier for holes missed by 0.38 eV on average and by up to 0.75. Ten have germanium or its tin alloy as one side, six of them from one laboratory, and all ten steps came out too large in size. Only two join a III–V to a II–VI, and both came out about 0.2 eV too small. The other two, with silicon and copper chloride, came out 0.6 eV too small, and silicon-rich layers were left out of these rules after that was seen. Ten were measured on (001), where the offset depends on the interface's make-up, and all were calculated on (110). Barriers for electrons missed by 0.34 on average, their changes were no better than predicting none, and the gaps weren't scored.", "properties": {"barrier for holes": {"bar": "missed, with values 0.38 eV off on average against a bar of 0.34, though its error in a change is 0.17 where predicting no change has 0.49", "least_change_taken_as_resolved": "0.65 eV"}}, "failed": {"barrier for electrons": "an error in a change of 0.34 eV, against a bar of 0.17 and 0.33 for predicting no change"}}, "limits": "The atoms are at rest and the interfaces abrupt. Each layer is taken as coherent and uniform, whether or not it could be grown so. This method's gaps are mostly too small, by up to about 0.3 eV in cubic III–V compounds, 0.5 in cubic II–VI ones and 0.9 in ZnO, so it can close a narrow gap that is really open. Real interfaces between families mix and dope each other, which is left out. Against the centre of the top levels in cells of 256 atoms, in r²SCAN without spin–orbit coupling, an alloy's valence edge was mostly within 0.04 eV, but up to 0.12 too low in alloys of very unlike anions, whose highest, partly localised level lay up to 0.18 above it. The small cell also mixes the valleys, so the conduction edge can lie 0.3 eV above the cell's lowest level, and is then uncertain by about 0.1.", "definition": "A barrier is the step in energy that a carrier meets in passing from the first layer into the second, as the mean of the superlattice's two interfaces. For electrons it is the second layer's conduction edge less the first's, and for holes the first layer's valence edge less the second's.", "barriers_eV": {"HSE06": {"electrons": 0.253, "holes": -0.71}, "HSE06 with spin–orbit coupling": {"electrons": 0.253, "holes": -0.683}}, "alignment_as_calculated": "of type II, with electrons in the first layer and holes in the second, whose edges lie 1.18 eV apart, though its smaller barrier is near enough to zero for the method's error to change the type", "first_layer": {"material": "Zn0.4375Cd0.3125Mg0.25S0.125Te0.875", "cell": "one special quasirandom structure of 32 atoms", "unstrained_a_by_Vegards_law_A": 6.226, "mean_strain_in_plane_percent": -1.88, "strain_along_growth_axis_percent": 1.54, "mean_tensile_stress_in_plane_GPa": -1.5, "mean_bond_lengths_A": {"Cd–S": 2.578, "Cd–Te": 2.795, "Mg–S": 2.494, "Mg–Te": 2.746, "Zn–S": 2.366, "Zn–Te": 2.634}, "band_gap_eV": {"HSE06": 2.084, "HSE06 with spin–orbit coupling": 1.863}, "HSE06_valleys_above_conduction_edge_eV": {"Γ": [0.0], "L": [0.92, 0.94, 0.7, 0.65], "X": [1.02, 1.0, 0.73], "Δ": [1.11, 1.09, 0.83]}, "splitting_of_top_two_valence_bands_from_its_parents_under_this_strain_eV": 0.125, "small_cells_own_highest_level_above_the_valence_edge_eV": 0.017, "structure_before_relaxing": {"cell_A": [[8.639, 0.0, 0.0], [0.0, 12.218, 0.0], [0.0, 0.0, 8.906]], "symbols": ["Zn", "Te", "Zn", "Te", "Zn", "Te", "Mg", "Te", "Cd", "Te", "Zn", "Te", "Zn", "S", "Zn", "Te", "Cd", "Te", "Cd", "Te", "Zn", "Te", "Mg", "Te", "Cd", "Te", "Cd", "S", "Mg", "Te", "Mg", "Te"], "positions_A": [[0.0, 0.0, 1.113], [0.0, 1.527, 3.34], [2.16, 3.054, 3.34], [2.16, 4.582, 1.113], [0.0, 0.0, 5.566], [0.0, 1.527, 7.792], [2.16, 3.054, 7.792], [2.16, 4.582, 5.566], [0.0, 6.109, 1.113], [0.0, 7.636, 3.34], [2.16, 9.164, 3.34], [2.16, 10.691, 1.113], [0.0, 6.109, 5.566], [0.0, 7.636, 7.792], [2.16, 9.164, 7.792], [2.16, 10.691, 5.566], [4.32, 0.0, 1.113], [4.32, 1.527, 3.34], [6.48, 3.054, 3.34], [6.48, 4.582, 1.113], [4.32, 0.0, 5.566], [4.32, 1.527, 7.792], [6.48, 3.054, 7.792], [6.48, 4.582, 5.566], [4.32, 6.109, 1.113], [4.32, 7.636, 3.34], [6.48, 9.164, 3.34], [6.48, 10.691, 1.113], [4.32, 6.109, 5.566], [4.32, 7.636, 7.792], [6.48, 9.164, 7.792], [6.48, 10.691, 5.566]]}, "structure_after_relaxing": {"cell_A": [[8.639, 0.0, 0.0], [0.0, 12.218, 0.0], [0.0, 0.0, 8.94]], "symbols": ["Zn", "Te", "Zn", "Te", "Zn", "Te", "Mg", "Te", "Cd", "Te", "Zn", "Te", "Zn", "S", "Zn", "Te", "Cd", "Te", "Cd", "Te", "Zn", "Te", "Mg", "Te", "Cd", "Te", "Cd", "S", "Mg", "Te", "Mg", "Te"], "positions_A": [[-0.125, -0.154, 1.118], [0.044, 1.341, 3.328], [2.094, 2.979, 3.404], [2.131, 4.402, 1.191], [0.006, -0.016, 5.584], [-0.028, 1.312, 7.856], [2.119, 2.982, 7.795], [2.05, 4.583, 5.539], [0.1, 6.299, 0.943], [0.074, 7.633, 3.437], [2.103, 9.238, 3.37], [2.011, 10.533, 1.08], [0.045, 6.323, 5.755], [0.086, 7.708, 7.706], [1.987, 9.11, 7.77], [2.116, 10.645, 5.601], [4.411, -0.182, 1.114], [4.248, 1.446, 3.44], [6.524, 3.104, 3.432], [6.522, 4.607, 1.081], [4.286, -0.079, 5.589], [4.324, 1.395, 7.74], [6.496, 3.034, 7.795], [6.574, 4.768, 5.677], [4.244, 6.18, 1.108], [4.263, 7.799, 3.354], [6.56, 9.372, 3.2], [6.622, 10.685, 1.019], [4.263, 6.228, 5.6], [4.289, 7.837, 7.82], [6.739, 9.206, 7.964], [6.493, 10.736, 5.631]]}}, "second_layer": {"material": "AlSb", "cell": "four atoms", "unstrained_a_by_Vegards_law_A": 6.165, "mean_strain_in_plane_percent": -0.91, "strain_along_growth_axis_percent": 0.58, "mean_tensile_stress_in_plane_GPa": -1.1, "mean_bond_lengths_A": {"Al–Sb": 2.659}, "band_gap_eV": {"HSE06": 1.627, "HSE06 with spin–orbit coupling": 1.433}, "HSE06_valleys_above_conduction_edge_eV": {"X": [0.08, 0.08, -0.0], "Δ": [0.07, 0.07, 0.0], "L": [0.34, 0.34, 0.2, 0.2], "Γ": [0.64]}, "r2SCAN_splitting_of_top_two_valence_bands_eV": 0.077, "structure_before_relaxing": {"cell_A": [[4.32, 0.0, 0.0], [0.0, 6.109, 0.0], [0.0, 0.0, 4.383]], "symbols": ["Al", "Sb", "Al", "Sb"], "positions_A": [[0.0, 0.0, 1.096], [0.0, 1.527, 3.287], [2.16, 3.054, 3.287], [2.16, 4.582, 1.096]]}, "structure_after_relaxing": {"cell_A": [[4.32, 0.0, 0.0], [0.0, 6.109, 0.0], [0.0, 0.0, 4.385]], "symbols": ["Al", "Sb", "Al", "Sb"], "positions_A": [[-0.0, 0.007, 1.096], [0.0, 1.52, 3.288], [2.16, 3.062, 3.288], [2.16, 4.575, 1.096]]}}, "superlattice_before_relaxing": {"cell_A": [[8.639, 0.0, 0.0], [0.0, 12.218, 0.0], [0.0, 0.0, 35.419]], "symbols": ["Zn", "Te", "Zn", "Te", "Zn", "Te", "Mg", "Te", "Cd", "Te", "Zn", "Te", "Zn", "S", "Zn", "Te", "Cd", "Te", "Cd", "Te", "Zn", "Te", "Mg", "Te", "Cd", "Te", "Cd", "S", "Mg", "Te", "Mg", "Te", "Zn", "Te", "Zn", "Te", "Zn", "Te", "Mg", "Te", "Cd", "Te", "Zn", "Te", "Zn", "S", "Zn", "Te", "Cd", "Te", "Cd", "Te", "Zn", "Te", "Mg", "Te", "Cd", "Te", "Cd", "S", "Mg", "Te", "Mg", "Te", "Al", "Sb", "Al", "Sb", "Al", "Sb", "Al", "Sb", "Al", "Sb", "Al", "Sb", "Al", "Sb", "Al", "Sb", "Al", "Sb", "Al", "Sb", "Al", "Sb", "Al", "Sb", "Al", "Sb", "Al", "Sb", "Al", "Sb", "Al", "Sb", "Al", "Sb", "Al", "Sb", "Al", "Sb", "Al", "Sb", "Al", "Sb", "Al", "Sb", "Al", "Sb", "Al", "Sb", "Al", "Sb", "Al", "Sb", "Al", "Sb", "Al", "Sb", "Al", "Sb", "Al", "Sb", "Al", "Sb", "Al", "Sb"], "positions_A": [[8.514, 12.064, 1.118], [0.044, 1.341, 3.328], [2.094, 2.979, 3.404], [2.131, 4.402, 1.191], [0.006, 12.202, 5.584], [8.611, 1.312, 7.856], [2.119, 2.982, 7.795], [2.05, 4.583, 5.539], [0.1, 6.299, 0.943], [0.074, 7.633, 3.437], [2.103, 9.238, 3.37], [2.011, 10.533, 1.08], [0.045, 6.323, 5.755], [0.086, 7.708, 7.706], [1.987, 9.11, 7.77], [2.116, 10.645, 5.601], [4.411, 12.036, 1.114], [4.248, 1.446, 3.44], [6.524, 3.104, 3.432], [6.522, 4.607, 1.081], [4.286, 12.139, 5.589], [4.324, 1.395, 7.74], [6.496, 3.034, 7.795], [6.574, 4.768, 5.677], [4.244, 6.18, 1.108], [4.263, 7.799, 3.354], [6.56, 9.372, 3.2], [6.622, 10.685, 1.019], [4.263, 6.228, 5.6], [4.289, 7.837, 7.82], [6.739, 9.206, 7.964], [6.493, 10.736, 5.631], [8.514, 12.064, 10.058], [0.044, 1.341, 12.268], [2.094, 2.979, 12.344], [2.131, 4.402, 10.131], [0.006, 12.202, 14.524], [8.611, 1.312, 16.796], [2.119, 2.982, 16.735], [2.05, 4.583, 14.479], [0.1, 6.299, 9.884], [0.074, 7.633, 12.378], [2.103, 9.238, 12.311], [2.011, 10.533, 10.02], [0.045, 6.323, 14.695], [0.086, 7.708, 16.646], [1.987, 9.11, 16.71], [2.116, 10.645, 14.541], [4.411, 12.036, 10.054], [4.248, 1.446, 12.38], [6.524, 3.104, 12.373], [6.522, 4.607, 10.022], [4.286, 12.139, 14.529], [4.324, 1.395, 16.68], [6.496, 3.034, 16.736], [6.574, 4.768, 14.618], [4.244, 6.18, 10.048], [4.263, 7.799, 12.294], [6.56, 9.372, 12.141], [6.622, 10.685, 9.959], [4.263, 6.228, 14.54], [4.289, 7.837, 16.761], [6.739, 9.206, 16.904], [6.493, 10.736, 14.571], [0.0, 0.007, 18.977], [0.0, 1.52, 21.169], [2.16, 3.062, 21.169], [2.16, 4.575, 18.977], [0.0, 0.007, 23.361], [0.0, 1.52, 25.554], [2.16, 3.062, 25.554], [2.16, 4.575, 23.361], [0.0, 0.007, 27.746], [0.0, 1.52, 29.938], [2.16, 3.062, 29.938], [2.16, 4.575, 27.746], [0.0, 0.007, 32.13], [0.0, 1.52, 34.323], [2.16, 3.062, 34.323], [2.16, 4.575, 32.13], [0.0, 6.116, 18.977], [0.0, 7.629, 21.169], [2.16, 9.171, 21.169], [2.16, 10.684, 18.977], [0.0, 6.116, 23.361], [0.0, 7.629, 25.554], [2.16, 9.171, 25.554], [2.16, 10.684, 23.361], [0.0, 6.116, 27.746], [0.0, 7.629, 29.938], [2.16, 9.171, 29.938], [2.16, 10.684, 27.746], [0.0, 6.116, 32.13], [0.0, 7.629, 34.323], [2.16, 9.171, 34.323], [2.16, 10.684, 32.13], [4.32, 0.007, 18.977], [4.32, 1.52, 21.169], [6.48, 3.062, 21.169], [6.48, 4.575, 18.977], [4.32, 0.007, 23.361], [4.32, 1.52, 25.554], [6.48, 3.062, 25.554], [6.48, 4.575, 23.361], [4.32, 0.007, 27.746], [4.32, 1.52, 29.938], [6.48, 3.062, 29.938], [6.48, 4.575, 27.746], [4.32, 0.007, 32.13], [4.32, 1.52, 34.323], [6.48, 3.062, 34.323], [6.48, 4.575, 32.13], [4.32, 6.116, 18.977], [4.32, 7.629, 21.169], [6.48, 9.171, 21.169], [6.48, 10.684, 18.977], [4.32, 6.116, 23.361], [4.32, 7.629, 25.554], [6.48, 9.171, 25.554], [6.48, 10.684, 23.361], [4.32, 6.116, 27.746], [4.32, 7.629, 29.938], [6.48, 9.171, 29.938], [6.48, 10.684, 27.746], [4.32, 6.116, 32.13], [4.32, 7.629, 34.323], [6.48, 9.171, 34.323], [6.48, 10.684, 32.13]]}, "superlattice_after_relaxing": {"cell_A": [[8.639, 0.0, 0.0], [0.0, 12.218, 0.0], [0.0, 0.0, 35.419]], "symbols": ["Zn", "Te", "Zn", "Te", "Zn", "Te", "Mg", "Te", "Cd", "Te", "Zn", "Te", "Zn", "S", "Zn", "Te", "Cd", "Te", "Cd", "Te", "Zn", "Te", "Mg", "Te", "Cd", "Te", "Cd", "S", "Mg", "Te", "Mg", "Te", "Zn", "Te", "Zn", "Te", "Zn", "Te", "Mg", "Te", "Cd", "Te", "Zn", "Te", "Zn", "S", "Zn", "Te", "Cd", "Te", "Cd", "Te", "Zn", "Te", "Mg", "Te", "Cd", "Te", "Cd", "S", "Mg", "Te", "Mg", "Te", "Al", "Sb", "Al", "Sb", "Al", "Sb", "Al", "Sb", "Al", "Sb", "Al", "Sb", "Al", "Sb", "Al", "Sb", "Al", "Sb", "Al", "Sb", "Al", "Sb", "Al", "Sb", "Al", "Sb", "Al", "Sb", "Al", "Sb", "Al", "Sb", "Al", "Sb", "Al", "Sb", "Al", "Sb", "Al", "Sb", "Al", "Sb", "Al", "Sb", "Al", "Sb", "Al", "Sb", "Al", "Sb", "Al", "Sb", "Al", "Sb", "Al", "Sb", "Al", "Sb", "Al", "Sb", "Al", "Sb", "Al", "Sb"], "positions_A": [[8.507, 12.114, 0.973], [0.034, 1.209, 3.334], [2.096, 2.825, 3.401], [2.159, 4.296, 1.196], [0.005, 12.067, 5.589], [8.627, 1.192, 7.856], [2.128, 2.877, 7.759], [2.042, 4.484, 5.514], [0.057, 6.149, 1.061], [0.06, 7.546, 3.506], [2.112, 9.124, 3.369], [2.049, 10.585, 1.143], [0.035, 6.227, 5.808], [0.073, 7.585, 7.773], [1.988, 8.975, 7.798], [2.116, 10.509, 5.627], [4.412, 12.184, 1.022], [4.242, 1.316, 3.517], [6.509, 2.95, 3.446], [6.464, 4.446, 1.071], [4.289, 11.993, 5.648], [4.332, 1.282, 7.779], [6.513, 2.911, 7.782], [6.573, 4.654, 5.668], [4.242, 6.156, 0.969], [4.258, 7.665, 3.321], [6.535, 9.262, 3.121], [6.578, 10.669, 0.944], [4.265, 6.111, 5.584], [4.289, 7.695, 7.829], [6.726, 9.089, 7.954], [6.493, 10.593, 5.604], [8.525, 11.935, 10.058], [0.046, 1.19, 12.283], [2.097, 2.823, 12.305], [2.135, 4.273, 10.114], [0.028, 12.053, 14.549], [8.648, 1.334, 16.738], [2.155, 3.043, 16.79], [2.074, 4.441, 14.422], [0.092, 6.171, 9.956], [0.07, 7.515, 12.455], [2.106, 9.112, 12.346], [2.021, 10.401, 10.049], [0.081, 6.148, 14.763], [0.124, 7.491, 16.798], [1.991, 9.063, 16.891], [2.12, 10.478, 14.607], [4.413, 11.918, 10.092], [4.252, 1.297, 12.442], [6.528, 2.958, 12.374], [6.52, 4.466, 10.027], [4.27, 12.0, 14.615], [4.31, 1.34, 16.739], [6.485, 3.02, 16.829], [6.582, 4.632, 14.616], [4.25, 6.057, 10.078], [4.273, 7.676, 12.334], [6.563, 9.262, 12.137], [6.625, 10.561, 9.95], [4.269, 6.073, 14.557], [4.246, 7.62, 16.846], [6.722, 8.941, 16.807], [6.494, 10.609, 14.586], [-0.017, -0.001, 19.05], [-0.0, 1.646, 21.141], [2.154, 3.195, 21.157], [2.151, 4.7, 18.977], [-0.002, 0.139, 23.345], [-0.001, 1.637, 25.546], [2.157, 3.176, 25.57], [2.162, 4.675, 23.372], [0.001, 0.131, 27.741], [0.004, 1.673, 29.916], [2.161, 3.221, 29.97], [2.157, 4.703, 27.752], [-0.011, 0.136, 32.08], [-0.029, 1.513, 34.341], [2.13, 3.035, 34.29], [2.153, 4.717, 32.203], [0.039, 6.278, 18.856], [-0.001, 7.744, 21.103], [2.152, 9.277, 21.196], [2.118, 10.672, 18.948], [-0.003, 6.21, 23.295], [-0.001, 7.751, 25.488], [2.156, 9.299, 25.537], [2.163, 10.826, 23.355], [0.001, 6.247, 27.691], [0.002, 7.742, 29.896], [2.158, 9.285, 29.93], [2.157, 10.801, 27.739], [-0.014, 6.263, 32.108], [-0.025, 7.788, 34.281], [2.146, 9.259, 34.253], [2.152, 10.827, 32.103], [4.315, -0.058, 19.001], [4.321, 1.638, 21.079], [6.49, 3.208, 21.135], [6.521, 4.737, 18.966], [4.324, 0.152, 23.308], [4.319, 1.64, 25.518], [6.48, 3.176, 25.553], [6.474, 4.672, 23.359], [4.316, 0.127, 27.707], [4.313, 1.664, 29.883], [6.476, 3.2, 29.919], [6.479, 4.708, 27.727], [4.326, 0.122, 32.043], [4.331, 1.595, 34.228], [6.495, 3.085, 34.232], [6.482, 4.705, 32.123], [4.321, 6.176, 19.077], [4.324, 7.76, 21.203], [6.49, 9.292, 21.211], [6.497, 10.677, 18.969], [4.319, 6.221, 23.366], [4.319, 7.76, 25.539], [6.481, 9.301, 25.568], [6.478, 10.82, 23.383], [4.316, 6.241, 27.718], [4.312, 7.736, 29.913], [6.476, 9.271, 29.961], [6.479, 10.803, 27.774], [4.331, 6.266, 32.127], [4.359, 7.85, 34.255], [6.514, 9.394, 34.408], [6.483, 10.809, 32.141]]}, "run_times": ["r²SCAN+rVV10 relaxation of a strained layer in VASP, 2 runs (4 to 32 atoms): 119 to 3,731 s each on 16 vCPUs (Intel Xeon).", "r²SCAN and HSE06 levels of a strained layer in VASP, 2 runs (4 to 32 atoms): 63 to 2,398 s each on 16 vCPUs (AMD EPYC, Intel Xeon).", "r²SCAN levels of a strained layer, without and with spin–orbit coupling, in VASP, 2 runs (4 to 32 atoms): 42 to 1,006 s each on 16 vCPUs (AMD EPYC, Intel Xeon).", "r²SCAN relaxation of the superlattice in VASP (128 atoms): 4,931 s on 60 vCPUs (AMD EPYC)."]}